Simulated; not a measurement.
{"formula": "MgF2", "space_group": "P4_2/mnm", "property": "the gap in a hybrid made for molecules, with unscreened exchange at long range", "method": {"name": "a long-range corrected hybrid, starting from the crystal as relaxed in r²SCAN", "program": "dft", "settings": {"hybrid": "CAM-B3LYP"}, "run_in": "CAM-B3LYP", "as_run": ["The DFT code calculated the crystal as relaxed in r²SCAN, with no atom moved, in CAM-B3LYP, which has 19% exact exchange at short range and 65% at long range, with parameters fitted to molecules."], "in_general": "CAM-B3LYP (Yanai et al., 2004) and LC-ωPBE (Vydrov and Scuseria, 2006) lack a crystal's screening. Spin–orbit coupling and zero-point motion are left out. Allowing for those, in our tests CAM-B3LYP's gaps were 1 to 3 eV too wide in semiconductors and main-group oxides, and LC-ωPBE's 4 to 5, reaching 5 and 7 with partly filled d shells. CAM-B3LYP was within about 1 eV in alkali halides and alkaline-earth fluorides. The DFT code gives the levels and the moments. Our own scripts find the band edges, taking levels between the k-mesh's points from a like hybrid of shorter range."}, "notes": ["The DFT code calculated the crystal as relaxed in r²SCAN, with no atom moved, in CAM-B3LYP, which has 19% exact exchange at short range and 65% at long range, with parameters fitted to molecules."], "structure": {"cell": {"a": 4.622, "c": 3.047}, "sites": [["Mg", "2a", 0, 0, 0], ["F", "4f", 0.3029, 0.3029, 0]], "relaxed_in": "r²SCAN", "starting_structure": "a measured one from the Crystallography Open Database"}, "values": {"band_gap_by_CAM-B3LYP_in_eV": 12.76}, "notes_on_the_results": {"notes": ["Band gap (CAM-B3LYP): 12.76 eV, direct, at Γ. r²SCAN's own gap is 8.07 eV, and direct."]}, "run_times": {"this_calculation": ["CAM-B3LYP single point (6 atoms, 108 k-points): 15 s on 16 vCPUs (Intel Xeon).", "The DFT code, double-range-separated hybrid single point with band energies (6 atoms, 108 k-points, bands at 3 k-points): 9 s on 16 vCPUs (Intel Xeon).", "Together these used 6.4 vCPU-minutes."]}}